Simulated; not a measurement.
{"formula": "BaCa(O2)2", "space_group": "P-1", "property": "surface energy and band edges", "of": {"face": "(0 0 1)", "terminations": ["half a plane of O, with Ba at 0.57 Å beneath it as cut", "half a plane of O, with CaO2 at 2.25 Å beneath it as cut"]}, "method": {"name": "r²SCAN on a slab, with HSE06 for the band edges that are marked so", "program": "dft", "known_error": "In our tests on ten faces, ionisation energies were on average 0.4 eV off in HSE06 and 0.8 in r²SCAN, and up to 1.1 and 1.7 too low (MgO), and seven faces' affinities 0.3 and 0.4 eV off on average, and up to 0.9 and 1.2; the surface energy is untested."}, "notes": ["The band edges are the crystal's own, and leave out the face's states in the gap, which either side may hold.", "The cut leaves half of one plane on each side, and a face that ends in a whole plane can have very different values.", "The cut breaks 21.8 Ba–O (2.69 to 2.93 Å), 3.1 Ca–O (2.28 Å) and 3.1 O–O (1.47 Å) bonds per nm², for the two new faces together.", "The slab's two sides differ, so its energy and stress are their means, and any pair of numbers is in the order of the terminations.", "The slab is bare and stoichiometric. A learned potential (PET-OMat) chose its cut and starting positions, from which r²SCAN relaxed it, with its middle held. A reconstruction may have been missed.", "The remaining notes are on the crystal's structure and ground state.", "The gap in r²SCAN is typically 20 to 30% too narrow, by our tests."], "caution": "Some of these results are doubtful; see the notes after them.", "structure": {"cell": {"a": 3.963, "b": 4.114, "c": 5.643, "alpha": 88.51, "beta": 87.45, "gamma": 80.05}, "sites": [["Ba", "1a", 0, 0, 0], ["Ca", "1h", 0.5, 0.5, 0.5], ["O", "2i", 0.0641, 0.1594, 0.4968], ["O", "2i", 0.4251, 0.4318, 0.8997]], "relaxed_in": "r²SCAN", "starting_structure": "a calculated one from the Open Quantum Materials Database", "slab": {"atoms": 48, "thickness_A": 22.5, "surface_cell": {"a": 3.96, "b": 8.23, "gamma": 80.0}}}, "values": {"mean_surface_energy_J_per_m2": 0.66, "ionisation_energy_eV": [3.42, 4.52], "electron_affinity_eV": [0.3, 1.41], "ionisation_energy_hse06_eV": [4.21, 5.35], "electron_affinity_hse06_eV": [-0.43, 0.71], "filled_surface_states_above_valence_top_eV": 0.5, "mean_tensile_surface_stress_averaged_over_directions_N_per_m": 0.4, "outer_atoms_move_out_from_slab_middle_A": [{"O": -0.27}, {"O": -1.62}]}, "ground_state": {"method": "r²SCAN", "program": "dft", "energy_above_hull_meV_per_atom": 72, "magnetic_order": "none"}, "notes_on_the_results": {"notes": ["Relaxing forms new O–O bonds of 1.44 Å in place of severed ones.", "It moves O atoms by up to 2.3 Å, so the values are of a face that has rearranged, and may no longer end as it was cut.", "Relaxed in a learned potential, the crystal itself gains a little by distorting, which may have lowered this surface energy by up to 0.06 J/m².", "The surface stress isn't converged with thickness: a thinner slab gives 0.1 N/m.", "Another cut of this face gives 0.58 J/m², as the mean of its two sides."]}, "run_times": {"this_property": ["The learned potential PET-OMat, first guess at the structure, which DFT may not use (6 atoms): 11 s on 4 vCPUs (AMD EPYC).", "The learned potential PET-OMat, screening and relaxations of candidate slabs, 3 runs (at most 128 atoms): from 88 s (1 face) to 7.8 min (13 faces) on 16 vCPUs (AMD EPYC), summing to 11 min.", "r²SCAN relaxation in a fixed cell, 8 runs (cell with vacuum): from 10 s (18 atoms, 20 k-points, 4 steps) to 40 s (42 atoms, 9 k-points, 5 steps) on 16 vCPUs, summing to 3.0 min.", "r²SCAN single point, 9 runs: from 5 s (6 atoms, 128 k-points) to 41 s (30 atoms, 6 k-points, cell with vacuum) on 4 vCPUs, summing to 2.4 min.", "r²SCAN single point, 11 runs: from 8 s (30 atoms, 16 k-points, cell with vacuum) to 1.8 min (48 atoms, 98 k-points, cell with vacuum) on 16 vCPUs, summing to 4.6 min.", "r²SCAN single point with band energies, 4 runs (cell with vacuum): from 23 s (24 atoms, 30 k-points, bands at 56 k-points) to 44 s (48 atoms, 18 k-points, bands at 35 k-points) on 16 vCPUs (AMD EPYC), summing to 2.2 min.", "r²SCAN single point with band energies, 2 runs (6 atoms, bands at 1 k-point): 4 s (80 k-points) and 7 s (60 k-points) on 4 vCPUs.", "HSE06 single point with band energies (6 atoms, 60 k-points, bands at 5 k-points): 10 s on 16 vCPUs (Intel Xeon).", "HSE06 single point, 4 runs (cell with vacuum): from 17 s (18 atoms, 12 k-points) to 47 s (36 atoms, 8 k-points) on 16 vCPUs (AMD EPYC), summing to 1.9 min.", "Together these used 6.4 vCPU-hours.", "These runs were for 4 cuts of its faces together."]}}